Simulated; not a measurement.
{"formula": "CoAsO4", "space_group": "I4_1md", "property": "electronic permittivity and Born charges", "method": {"name": "HSE06 perturbation theory, with the ions held, on the structure from r²SCAN+U (U = 2.3 eV on Co)", "program": "dft", "known_error": "In our tests of HSE06 on 19 crystals without moments, the electronic permittivity was typically 2% from the measured one, and at worst 35% too low."}, "notes": ["The indices and the reflectance, at normal incidence, hold well below the gap and above the vibrations, and the polarisability is by Clausius and Mossotti's relation. A single permittivity is a mean over directions, and the single index and the reflectance follow from the mean electronic permittivity. The principal indices are listed lowest first, and the birefringence is their spread.", "Tensors have x along a and y in the plane of a and b, and a Born tensor is that of the atom at its site's listed position, with a row for each direction of the field. An element's sites are numbered in the structure's order.", "The structure's stability wasn't tested in HSE06.", "The remaining notes are on the crystal's structure and ground state.", "In a compound of low-spin Fe, Co or Ni without moments, the gap in r²SCAN+U can be too wide as well as too narrow."], "caution": "The crystal's structure or ground state is in some doubt; see the notes after the results.", "values": {"electronic_permittivity": 5.23, "refractive_index": 2.29, "principal_refractive_indices": [2.219, 2.219, 2.419], "birefringence": 0.199, "reflectance_below_the_gap": 0.153, "electronic_polarisability_Å3_per_formula_unit": 7.5, "electronic_permittivity_tensor": [[4.92, 0, 0], [0, 4.92, 0], [0, 0, 5.85]], "born_charges_e": [{"site": "Co", "mean": 2.49, "tensor": [[3.3, 0, 0], [0, 1.52, 0], [0, 0, 2.66]]}, {"site": "As", "mean": 5.17, "tensor": [[6.19, 0, 0], [0, 4.04, 0], [0, 0, 5.28]]}, {"site": "O1", "mean": -2.07, "tensor": [[-1.1, 0, 0], [0, -2.86, -0.04], [0, 0.29, -2.25]]}, {"site": "O2", "mean": -1.76, "tensor": [[-1.01, 0, 0], [0, -2.56, 0.01], [0, -0.23, -1.72]]}]}, "structure": {"cell": {"a": 6.149, "c": 5.677}, "sites": [["Co", "4a", 0, 0, 0], ["As", "4a", 0, 0, 0.4877], ["O", "8b", 0, 0.1908, 0.7369], ["O", "8b", 0, 0.1927, 0.2533]], "relaxed_in": "r²SCAN+U (U = 2.3 eV on Co)", "starting_structure": "a calculated one from the Alexandria database"}, "ground_state": {"method": "r²SCAN+U", "program": "dft", "energy_above_hull_meV_per_atom": 29, "magnetic_order": "none"}, "notes_on_the_results": {"notes": ["The remaining notes are on the crystal's structure and ground state.", "Learned potentials relaxed some other structures of this formula and put them higher, and DFT didn't calculate them, so one may still be lower."]}, "run_times": {"this_property": ["HSE06 single point (12 atoms, 45 k-points): 13 s on 16 vCPUs (AMD EPYC).", "HSE06 DFPT permittivity and Born charges with their ground state (12 atoms, 45 k-points, further k-points of its own for the field's response): 37 s on 16 vCPUs (AMD EPYC).", "Together these used 13 vCPU-minutes."]}}